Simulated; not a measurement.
{"formula": "Sc6RhSe2", "space_group": "P-62m", "property": "magnetic ground state among collinear orders", "method": {"name": "r²SCAN", "program": "dft", "known_error": "On metals with no moment on V to Ni or in an f shell in our tests, it told rightly whether a magnet has a net moment or is an antiferromagnet in 4 of 7, gave moments to 7 of 18 that have no magnetic order, and made weak magnets' moments several times too large. Its competing phases and elements may have used any of our builds. Put on one zero, their energies agreed within 0.13 meV per atom in nine of ten, but about one magnetic run in fifty ended in another state."}, "notes": ["The moments are spins alone, and a site's is that within a sphere whose radius is about 0.4 of its atom's shortest bond.", "A label such as Sc1 counts that element's sites, in the structure's order."], "caution": "Some of these results are doubtful; see the notes after them.", "values": {"magnetic_order": "ferromagnetic", "kind_of_order_is_decided_in_this_method": false, "net_moment_μB_per_formula_unit": 0.81, "magnetisation_T": 0.053, "site_moments_μB": {"Sc1": 0.08, "Sc2": 0.06, "Rh": 0.06}, "spin_polarisation_at_fermi_level_percent": -7, "list_of_orders": [{"order": "parallel spins", "energy_meV_per_magnetic_atom": 0}, {"order": "no moments", "energy_meV_per_magnetic_atom": 1.2}]}, "structure": {"cell": {"a": 7.489, "c": 3.706}, "sites": [["Sc", "3f", 0.4001, 0, 0], ["Sc", "3g", 0.7494, 0, 0.5], ["Rh", "1a", 0, 0, 0], ["Se", "2d", "1/3", "2/3", 0.5]], "relaxed_in": "r²SCAN", "starting_structure": "a calculated one from the Alexandria database"}, "ground_state": {"method": "r²SCAN", "program": "dft", "energy_above_hull_meV_per_atom": 83}, "notes_on_the_results": {"notes": ["By their coarse meshes of k-points, the list's energies can be several meV off.", "The polarisation is averaged over about 0.1 eV, and is negative since it favours the minority spin.", "The magnetic order is undecided, since the lowest states are too close to rank with confidence. One of them has no moments, and the values are for another. The pairs that Se bridges at over 140° are Sc–Se–Sc at 5.47 Å (141°). DFT often gives a metal weak moments that the real one lacks, so this one's may not be real.", "This is the lowest state found from seven collinear starts. The list's distances and energies, per Sc or Rh atom, are from rougher runs with fewer k-points, on the structure relaxed from parallel spins. With the full k-points, and relaxed only where that promised a gain, the best other state lies 1.2 meV per Sc or Rh atom higher."]}}